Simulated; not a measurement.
{"formula": "La4TiSn8", "space_group": "Pmm2", "property": "magnetic ground state among collinear orders", "method": {"name": "r²SCAN", "program": "dft", "known_error": "On metals with no moment on V to Ni or in an f shell in our tests, it told rightly whether a magnet has a net moment or is an antiferromagnet in 4 of 7, gave moments to 7 of 18 that have no magnetic order, and made weak magnets' moments several times too large. Its competing phases and elements may have used any of our builds. Put on one zero, their energies agreed within 0.13 meV per atom in nine of ten, but about one magnetic run in fifty ended in another state."}, "notes": ["The moments are spins alone, and a site's is that within a sphere whose radius is about 0.4 of its atom's shortest bond.", "A label such as La4 counts that element's sites, in the structure's order.", "The values with spin–orbit coupling rest on a further run, with no atom moved and the spins started along c. All the others leave it out.", "r²SCAN can give a metal moments that are too large, or that the real one lacks, and can choose the wrong order."], "caution": "Some of these results are doubtful; see the notes after them.", "structure": {"cell": {"a": 4.493, "b": 4.68, "c": 18.03}, "sites": [["La", "1a", 0, 0, 0], ["La", "1b", 0, 0.5, 0.4855], ["La", "1c", 0.5, 0, 0.2007], ["La", "1d", 0.5, 0.5, 0.7006], ["Ti", "1a", 0, 0, 0.7798], ["Sn", "1a", 0, 0, 0.3473], ["Sn", "1a", 0, 0, 0.6298], ["Sn", "1b", 0, 0.5, 0.1558], ["Sn", "1b", 0, 0.5, 0.8612], ["Sn", "1c", 0.5, 0, 0.5236], ["Sn", "1c", 0.5, 0, 0.8663], ["Sn", "1d", 0.5, 0.5, 0.0485], ["Sn", "1d", 0.5, 0.5, 0.3395]], "relaxed_in": "r²SCAN", "starting_structure": "a calculated one from the Alexandria database"}, "values": {"magnetic_order": "antiferromagnetic", "kind_of_order_is_decided_in_this_method": false, "net_moment_μB_per_formula_unit": 0.0, "site_moments_μB": {"La4": [0.06, -0.06], "Ti": [0.9, -0.9]}, "with_spin_orbit": {"sizes_of_spin_moments_μB": {"Ti": 0.93}}, "without_it_on_the_same_k_points": {"sizes_of_spin_moments_μB": {"Ti": 0.93}}, "list_of_orders": [{"order": "the ground state's order (spins opposed in none of the Ti–Ti pairs at 4.49 Å, none at 4.68 Å and all at 18.03 Å)", "energy_meV_per_magnetic_atom": -4.7}, {"order": "parallel spins", "energy_meV_per_magnetic_atom": 0}, {"order": "spins opposed in all of the Ti–Ti pairs at 4.49 Å, none at 4.68 Å and all at 18.03 Å", "energy_meV_per_magnetic_atom": 14.8}, {"order": "spins opposed in all of the Ti–Ti pairs at 4.49 Å, all at 4.68 Å and all at 18.03 Å", "energy_meV_per_magnetic_atom": 16.9}]}, "ground_state": {"method": "r²SCAN", "program": "dft", "energy_above_hull_meV_per_atom": 77}, "notes_on_the_results": {"notes": ["By their coarse meshes of k-points, the list's energies can be several meV off.", "The magnetic order is undecided, since the lowest states are too close to rank with confidence. One of them has a net moment of 1.2 μB per formula unit, and the values are for another. Spins are parallel out to 17.97 Å, and opposed in all of the Ti–Ti pairs at 18.03 Å and in half at 18.58 Å. The spins form alternating (001) layers, 18.0 Å apart.", "This is the lowest state found from ten collinear starts. The list's distances and energies, per Ti, are from rougher runs with fewer k-points, on the structure relaxed from parallel spins. With the full k-points, and relaxed only where that promised a gain, this state lies 3.0 meV per Ti below parallel spins. Relaxing this order promised next to no gain, so its structure is the one to which the parallel start relaxed. The list leaves out further states, from +18.3 up."]}}